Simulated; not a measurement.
{"material": "Pt₃In on CdTe(110)", "family": "metallic compounds on III–V and II–VI semiconductors", "design": {"semiconductor": "CdTe", "face": "(110)", "contact": "Pt3In"}, "name": "Pt₃In on CdTe(110)", "semiconductor": "CdTe", "semiconductor_face": "(110)", "contact": "Pt3In", "contact_structure": "relaxed from COD 9009698", "contact_space_group": "Pm-3m", "spin": "none, so any magnetic order is left out", "terminating_element": null, "segregated_element": null, "method": "Periodic cells of alternating semiconductor and contact, each with two interfaces and its own orientation of the contact, which takes the strain. The learned potential PET-MAD chose each cell's endings and arrangement. Our DFT code then relaxed all but the semiconductor's middle in r²SCAN (PAW, 480 eV). A barrier joins r²SCAN's Fermi level to the bulk's HSE06 band edges through the electrostatic potential in that middle, with spin–orbit coupling in the valence edge. It and the interface energy are means of the cell's two interfaces. The interface energy is against the bulk semiconductor and the strained contact, whose strain energy is the learned potential's, at the chemical potentials given, which are in the middle of any range that is left free, and against the pure element for any added atoms. That with no reservoir has each cell at the potentials that favour it least, of those that the two crystals allow. A relaxation has settled once its forces are under 0.12 eV/Å and the next step promises under 0.03 eV, or once they are under 0.35 eV/Å and two steps have gained under 0.03 eV.", "check_against_measurements": {"summary": "This method failed its comparison with measurements on such contacts. Against 47 published barriers of cleanly laid contacts on III–V crystals, nearly all pure metals and two on an antimony-covered face, it was 0.30 eV off (root mean square), and 0.19 eV too low on average. The difference between two contacts on one crystal was 0.22 eV off, which is worse than the 0.17 eV of predicting none, though the difference between two semiconductors under one metal did beat that. These compounds, the ordered alloys and interface energies are unchecked. So these values are this method's, and aren't known to be a real contact's.", "properties": {}}, "notes": ["every interface is clean and at 0 K; the search lets the outer 3 to 4 Å of each crystal mix, which for a reactive metal can take up most or all of the contact, as that may be only 11 Å thick", "the search is short and can miss the lowest arrangement, and the barriers have no image lowering or band bending", "the k-mesh is shifted to leave out the zone's centre, so states at a band's very edge aren't sampled; a negative barrier means that the Fermi level lies in the band, and its size is rough", "VASP supplied the band edges' small steps from the k-mesh to the true extrema, and the spin–orbit shift", "the comparison with measurements above has no II–VI crystal; in a separate one, electron barriers on ZnS, ZnTe and CdTe were nearly 0.4 eV too low"], "caution": "Some of these results are doubtful; see the notes after them.", "electron_barrier_eV": 0.28, "hole_barrier_eV": 0.96, "hse06_band_gap_eV": 1.24, "interface_energy_J_per_m2": 0.75, "interface_energy_with_no_reservoir_J_per_m2": 0.89, "values_are": "means over the cells", "cells_without_a_result": 0, "barrier_standard_error_eV": 0.17, "barrier_standard_error_is": "from the difference between a cell's two interfaces", "chemical_potentials_against_the_elements_eV": {"Cd": -0.57, "Te": -0.57, "Pt": -0.29, "In": -0.87}, "cells": [{"contact_face": "(110)", "contact_strains_percent": [0.1, 0.1], "area_angstrom2": 91.3, "formula": "Cd31In20Pt53Te33", "electron_barrier_eV": 0.44, "hole_barrier_eV": 0.8, "interface_energy_J_per_m2": 0.78, "rough_electron_barriers_at_the_semiconductors_upper_and_lower_faces_from_the_field_in_its_middle_eV": [0.53, 0.35], "k_mesh": [4, 2, 1], "largest_force_eV_per_angstrom": 0.089, "relaxation_settled": true, "thickest_mixed_layer_angstrom": 0.3, "contact_atoms": 73, "contact_atoms_over_3.6_angstrom_from_the_semiconductors": 46, "structure_from_the_learned_potential": {"lattice_angstrom": [[4.639, 6.561, 0.0], [-9.278, 6.561, 0.0], [-1.799, -3.037, 38.172]], "species": ["Pt", "In", "In", "Pt", "Pt", "Pt", "In", "In", "Pt", "Pt", "Pt", "Pt", "Pt", "Pt", "Pt", "Pt", "In", "In", "Pt", "In", "Pt", "In", "Pt", "Pt", "Cd", "Cd", "Pt", "Te", "Te", "Te", "Te", "Te", "Cd", "Te", "Cd", "Cd", "Te", "Te", "Te", "Cd", "Cd", "Cd", "Te", "Te", "Te", "Cd", "Cd", "Cd", "Te", "Te", "Te", "Cd", "Cd", "Cd", "Te", "Te", "Te", "Cd", "Cd", "Cd", "Te", "Te", "Te", "Cd", "Cd", "Cd", "Te", "Te", "Te", "Cd", "Cd", "Cd", "Te", "Te", "Te", "Cd", "Cd", "Cd", "Cd", "Cd", "Te", "Te", "Cd", "Te", "Te", "Te", "Te", "Cd", "Cd", "Pt", "In", "Pt", "Pt", "Pt", "In", "In", "In", "Pt", "Pt", "Pt", "Pt", "Pt", "Pt", "Pt", "Pt", "In", "Pt", "Pt", "Pt", "In", "Pt", "In", "In", "Pt", "Pt", "Pt", "Pt", "Pt", "Pt", "Pt", "Pt", "Pt", "Pt", "Pt", "Pt", "In", "In", "In", "In", "Pt", "Pt", "Pt", "Pt", "Pt", "Pt", "Pt", "Pt"], "cartesian_positions_angstrom": [[-3.13, 5.263, -16.309], [-0.85, 3.617, -16.299], [1.495, 6.918, -16.286], [-0.834, 8.578, -16.266], [-5.464, 11.798, -16.251], [-7.833, 8.529, -16.249], [-5.47, 6.946, -16.207], [-3.183, 10.169, -16.131], [-5.425, 4.496, -14.926], [1.475, 4.442, -14.934], [-0.865, 6.122, -14.883], [-7.809, 6.038, -14.807], [-3.123, 7.754, -14.746], [-0.861, 1.156, -14.743], [-3.147, 2.79, -14.759], [-5.54, 9.336, -14.67], [-3.054, 5.266, -13.497], [3.734, 5.31, -13.48], [-0.782, 3.698, -13.477], [-0.84, 8.61, -13.461], [1.35, 6.867, -13.443], [-7.92, 8.356, -13.404], [-5.455, 6.878, -13.296], [-2.3, 10.933, -12.783], [-3.655, 8.571, -12.118], [-2.271, 2.23, -11.884], [-6.26, 9.598, -11.842], [0.761, 4.935, -11.775], [-4.899, 4.97, -11.311], [-4.258, 11.341, -11.01], [-6.87, 8.458, -9.439], [-2.339, 8.03, -9.461], [-0.027, 6.405, -9.335], [2.276, 8.137, -9.18], [0.143, 0.284, -9.01], [-4.757, 6.658, -8.964], [-4.718, 4.819, -6.871], [-4.555, 11.48, -6.922], [0.011, 4.892, -6.955], [-2.353, 9.665, -7.094], [-6.902, 9.877, -6.956], [-2.327, 3.327, -6.911], [-2.32, 8.201, -4.639], [-6.959, 8.201, -4.639], [-2.32, 1.64, -4.639], [-4.639, 6.561, -4.639], [-9.278, 6.561, -4.639], [0.0, 6.561, -4.639], [-4.639, 4.92, -2.32], [-4.639, 11.481, -2.32], [0.0, 4.92, -2.32], [-2.32, 9.841, -2.32], [-6.959, 9.841, -2.32], [-2.32, 3.28, -2.32], [-2.32, 8.201, 0.0], [-6.959, 8.201, 0.0], [-2.32, 1.64, 0.0], [-4.639, 6.561, 0.0], [-9.278, 6.561, 0.0], [0.0, 6.561, 0.0], [-4.639, 4.92, 2.32], [-4.639, 11.481, 2.32], [0.0, 4.92, 2.32], [-2.32, 9.841, 2.32], [-6.959, 9.841, 2.32], [-2.32, 3.28, 2.32], [-2.32, 8.201, 4.639], [-6.959, 8.201, 4.639], [-2.32, 1.64, 4.639], [-4.639, 6.561, 4.639], [-9.278, 6.561, 4.639], [0.0, 6.561, 4.639], [-4.697, 4.84, 6.914], [-4.627, 11.444, 6.9], [0.044, 4.944, 6.964], [-2.37, 9.755, 7.02], [-6.964, 9.786, 7.014], [-2.272, 3.354, 6.916], [-4.911, 6.706, 8.982], [-9.0, 6.705, 9.037], [-2.204, 1.617, 9.17], [-2.363, 7.975, 9.274], [0.059, 6.551, 9.3], [-6.956, 8.513, 9.521], [-4.111, 11.192, 11.074], [-4.907, 5.256, 11.588], [1.074, 5.349, 11.69], [-1.666, 2.4, 11.792], [-3.311, 8.52, 11.916], [-2.171, 10.754, 13.026], [-7.249, 8.78, 13.373], [-0.239, 3.909, 13.395], [1.875, 7.132, 13.426], [-5.028, 7.141, 13.436], [-0.292, 8.796, 13.434], [-2.574, 5.458, 13.445], [-5.045, 12.14, 13.467], [-2.601, 7.994, 14.649], [-0.312, 1.432, 14.697], [-4.929, 9.59, 14.716], [-2.626, 3.043, 14.74], [-7.311, 6.348, 14.791], [-0.349, 6.323, 14.846], [2.031, 4.666, 14.855], [-4.965, 4.694, 14.919], [-2.659, 10.423, 16.149], [-4.933, 12.059, 16.228], [-7.275, 8.79, 16.23], [-2.645, 5.523, 16.243], [-4.949, 7.181, 16.259], [-0.312, 8.787, 16.238], [2.029, 7.156, 16.244], [-0.321, 3.863, 16.246], [2.021, 4.686, 17.673], [-2.64, 7.999, 17.616], [-0.301, 1.408, 17.636], [-4.952, 4.694, 17.703], [-0.313, 6.341, 17.66], [-4.943, 9.621, 17.664], [-2.628, 3.055, 17.643], [-7.271, 6.323, 17.68], [-0.306, 3.871, 19.062], [-4.953, 7.156, 19.105], [2.015, 7.152, 19.065], [-2.63, 10.436, 19.081], [-7.257, 8.779, 19.075], [-2.636, 5.53, 19.067], [-4.942, 12.066, 19.085], [-0.31, 8.8, 19.065], [-4.943, 9.595, 20.508], [-0.316, 6.323, 20.482], [-7.261, 6.31, 20.559], [-2.621, 3.075, 20.463], [2.002, 4.671, 20.497], [-2.626, 7.985, 20.458], [-0.295, 1.4, 20.458], [-4.956, 4.711, 20.529]]}, "structure_relaxed_in_r2scan": {"lattice_angstrom": [[4.639, 6.561, 0.0], [-9.278, 6.561, 0.0], [-1.809, -3.032, 38.147]], "species": ["Pt", "In", "In", "Pt", "Pt", "Pt", "In", "In", "Pt", "Pt", "Pt", "Pt", "Pt", "Pt", "Pt", "Pt", "In", "In", "Pt", "In", "Pt", "In", "Pt", "Pt", "Cd", "Cd", "Pt", "Te", "Te", "Te", "Te", "Te", "Cd", "Te", "Cd", "Cd", "Te", "Te", "Te", "Cd", "Cd", "Cd", "Te", "Te", "Te", "Cd", "Cd", "Cd", "Te", "Te", "Te", "Cd", "Cd", "Cd", "Te", "Te", "Te", "Cd", "Cd", "Cd", "Te", "Te", "Te", "Cd", "Cd", "Cd", "Te", "Te", "Te", "Cd", "Cd", "Cd", "Te", "Te", "Te", "Cd", "Cd", "Cd", "Cd", "Cd", "Te", "Te", "Cd", "Te", "Te", "Te", "Te", "Cd", "Cd", "Pt", "In", "Pt", "Pt", "Pt", "In", "In", "In", "Pt", "Pt", "Pt", "Pt", "Pt", "Pt", "Pt", "Pt", "In", "Pt", "Pt", "Pt", "In", "Pt", "In", "In", "Pt", "Pt", "Pt", "Pt", "Pt", "Pt", "Pt", "Pt", "Pt", "Pt", "Pt", "Pt", "In", "In", "In", "In", "Pt", "Pt", "Pt", "Pt", "Pt", "Pt", "Pt", "Pt"], "cartesian_positions_angstrom": [[-3.109, 5.265, -16.309], [-0.827, 3.617, -16.284], [1.507, 6.91, -16.284], [-0.821, 8.593, -16.263], [-5.435, 11.8, -16.229], [-7.806, 8.533, -16.244], [-5.444, 6.944, -16.222], [-3.164, 10.15, -16.109], [-5.409, 4.506, -14.914], [1.504, 4.428, -14.916], [-0.83, 6.13, -14.907], [-7.763, 6.023, -14.802], [-3.098, 7.744, -14.737], [-0.854, 1.16, -14.745], [-3.132, 2.796, -14.79], [-5.516, 9.33, -14.665], [-3.047, 5.258, -13.491], [3.754, 5.32, -13.458], [-0.78, 3.73, -13.475], [-0.803, 8.609, -13.445], [1.383, 6.865, -13.453], [-7.918, 8.354, -13.405], [-5.452, 6.85, -13.305], [-2.364, 10.906, -12.785], [-3.665, 8.534, -12.133], [-2.253, 2.232, -11.894], [-6.245, 9.581, -11.852], [0.769, 4.943, -11.771], [-4.997, 5.01, -11.33], [-4.276, 11.276, -10.964], [-6.909, 8.475, -9.445], [-2.364, 8.023, -9.438], [-0.053, 6.397, -9.355], [2.241, 8.154, -9.182], [0.103, 0.297, -9.032], [-4.807, 6.684, -8.955], [-4.722, 4.824, -6.876], [-4.575, 11.492, -6.929], [0.004, 4.902, -6.949], [-2.369, 9.678, -7.091], [-6.916, 9.877, -6.967], [-2.326, 3.328, -6.921], [-2.32, 8.201, -4.639], [-6.959, 8.201, -4.639], [-2.32, 1.64, -4.639], [-4.639, 6.561, -4.639], [-9.278, 6.561, -4.639], [0.0, 6.561, -4.639], [-4.639, 4.92, -2.32], [-4.639, 11.481, -2.32], [0.0, 4.92, -2.32], [-2.32, 9.841, -2.32], [-6.959, 9.841, -2.32], [-2.32, 3.28, -2.32], [-2.32, 8.201, 0.0], [-6.959, 8.201, 0.0], [-2.32, 1.64, 0.0], [-4.639, 6.561, 0.0], [-9.278, 6.561, 0.0], [0.0, 6.561, 0.0], [-4.639, 4.92, 2.32], [-4.639, 11.481, 2.32], [0.0, 4.92, 2.32], [-2.32, 9.841, 2.32], [-6.959, 9.841, 2.32], [-2.32, 3.28, 2.32], [-2.32, 8.201, 4.639], [-6.959, 8.201, 4.639], [-2.32, 1.64, 4.639], [-4.639, 6.561, 4.639], [-9.278, 6.561, 4.639], [0.0, 6.561, 4.639], [-4.692, 4.837, 6.922], [-4.635, 11.452, 6.907], [0.048, 4.961, 6.965], [-2.376, 9.769, 7.017], [-6.974, 9.794, 7.004], [-2.255, 3.349, 6.928], [-4.944, 6.708, 8.984], [-9.018, 6.702, 9.069], [-2.207, 1.634, 9.18], [-2.373, 7.95, 9.242], [0.056, 6.545, 9.338], [-6.968, 8.519, 9.498], [-4.192, 11.125, 11.057], [-5.038, 5.274, 11.667], [1.105, 5.326, 11.681], [-1.695, 2.409, 11.815], [-3.248, 8.442, 11.899], [-2.308, 10.717, 13.047], [-7.256, 8.79, 13.355], [-0.247, 3.932, 13.399], [1.891, 7.11, 13.44], [-5.021, 7.159, 13.475], [-0.273, 8.788, 13.419], [-2.551, 5.455, 13.438], [-5.03, 12.15, 13.477], [-2.59, 7.998, 14.64], [-0.298, 1.439, 14.727], [-4.9, 9.599, 14.731], [-2.626, 3.036, 14.763], [-7.277, 6.349, 14.794], [-0.333, 6.33, 14.876], [2.046, 4.656, 14.864], [-4.969, 4.677, 14.88], [-2.651, 10.417, 16.145], [-4.912, 12.073, 16.238], [-7.264, 8.796, 16.227], [-2.64, 5.521, 16.237], [-4.936, 7.171, 16.276], [-0.308, 8.794, 16.236], [2.042, 7.154, 16.245], [-0.318, 3.864, 16.243], [2.031, 4.687, 17.676], [-2.627, 7.994, 17.605], [-0.29, 1.414, 17.638], [-4.959, 4.699, 17.684], [-0.296, 6.347, 17.66], [-4.943, 9.626, 17.655], [-2.637, 3.061, 17.642], [-7.272, 6.326, 17.673], [-0.302, 3.886, 19.054], [-4.95, 7.16, 19.1], [2.023, 7.158, 19.059], [-2.628, 10.442, 19.066], [-7.256, 8.781, 19.066], [-2.63, 5.534, 19.048], [-4.935, 12.065, 19.08], [-0.314, 8.806, 19.056], [-4.952, 9.595, 20.488], [-0.312, 6.339, 20.469], [-7.242, 6.326, 20.55], [-2.609, 3.078, 20.441], [2.008, 4.672, 20.489], [-2.636, 7.985, 20.442], [-0.279, 1.397, 20.443], [-4.938, 4.714, 20.506]]}}, {"contact_face": "(100)", "contact_strains_percent": [0.1, -5.7], "area_angstrom2": 91.3, "formula": "Cd39In24Pt72Te39", "electron_barrier_eV": 0.12, "hole_barrier_eV": 1.13, "interface_energy_J_per_m2": 0.72, "rough_electron_barriers_at_the_semiconductors_upper_and_lower_faces_from_the_field_in_its_middle_eV": [-0.21, 0.45], "k_mesh": [4, 2, 1], "largest_force_eV_per_angstrom": 0.069, "relaxation_settled": true, "thickest_mixed_layer_angstrom": 0.0, "contact_atoms": 96, "contact_atoms_over_3.6_angstrom_from_the_semiconductors": 73, "structure_from_the_learned_potential": {"lattice_angstrom": [[4.639, 6.561, 0.0], [-9.278, 6.561, 0.0], [-1.694, 4.451, 47.104]], "species": ["Pt", "Pt", "Pt", "Pt", "Pt", "Pt", "Pt", "Pt", "Pt", "Pt", "Pt", "Pt", "Pt", "Pt", "Pt", "Pt", "Pt", "Pt", "In", "In", "In", "In", "In", "In", "Te", "Cd", "Cd", "Cd", "Te", "Te", "Cd", "Te", "Cd", "Cd", "Te", "Te", "Te", "Te", "Te", "Cd", "Cd", "Cd", "Te", "Te", "Te", "Cd", "Cd", "Cd", "Te", "Te", "Te", "Cd", "Cd", "Cd", "Te", "Te", "Te", "Cd", "Cd", "Cd", "Te", "Te", "Te", "Cd", "Cd", "Cd", "Te", "Te", "Te", "Cd", "Cd", "Cd", "Te", "Te", "Te", "Cd", "Cd", "Cd", "Te", "Te", "Te", "Cd", "Cd", "Cd", "Cd", "Cd", "Cd", "Te", "Te", "Te", "Cd", "Te", "Te", "Cd", "Te", "Cd", "Cd", "Cd", "Cd", "Te", "Te", "Te", "Pt", "Pt", "Pt", "Pt", "Pt", "Pt", "Pt", "Pt", "Pt", "Pt", "Pt", "Pt", "In", "In", "In", "In", "In", "In", "Pt", "Pt", "Pt", "Pt", "Pt", "Pt", "Pt", "Pt", "Pt", "Pt", "Pt", "Pt", "Pt", "Pt", "Pt", "Pt", "Pt", "Pt", "In", "In", "In", "In", "In", "In", "Pt", "Pt", "Pt", "Pt", "Pt", "Pt", "Pt", "Pt", "Pt", "Pt", "Pt", "Pt", "Pt", "Pt", "Pt", "Pt", "Pt", "Pt", "In", "In", "In", "In", "In", "In", "Pt", "Pt", "Pt", "Pt", "Pt", "Pt"], "cartesian_positions_angstrom": [[-2.36, 5.561, -18.554], [0.748, 3.382, -18.551], [-0.029, 8.851, -18.546], [-3.117, 11.016, -18.543], [-5.478, 7.767, -18.543], [3.037, 6.695, -18.533], [-5.843, 10.49, -18.544], [0.362, 6.137, -18.545], [-5.074, 4.984, -18.541], [-8.155, 7.214, -18.526], [-1.973, 2.863, -18.513], [-2.755, 8.292, -18.497], [-3.99, 6.638, -16.574], [-4.674, 12.143, -16.558], [-0.749, 4.489, -16.514], [-1.5, 9.936, -16.468], [-6.994, 8.914, -16.454], [1.456, 7.888, -16.454], [-1.225, 7.163, -16.404], [1.94, 5.074, -16.398], [-0.436, 1.771, -16.376], [-6.648, 6.074, -16.355], [-4.291, 9.45, -16.343], [-3.459, 4.015, -16.245], [-2.182, 8.841, -14.025], [-0.287, 5.164, -14.022], [-4.745, 12.766, -13.943], [-4.436, 6.896, -13.92], [-7.068, 8.202, -13.853], [1.873, 7.553, -13.826], [-2.518, 2.97, -11.784], [-4.413, 5.121, -11.682], [-6.935, 9.834, -11.527], [-2.147, 10.183, -11.518], [-4.646, 11.485, -11.458], [-0.165, 4.59, -11.342], [-2.26, 8.327, -9.339], [2.228, 8.132, -9.286], [-6.93, 8.149, -9.243], [-0.086, 6.531, -9.213], [-4.533, 6.629, -9.266], [-0.032, 0.052, -9.181], [-4.61, 4.952, -6.98], [-4.637, 11.461, -6.93], [-0.029, 4.867, -6.929], [-2.284, 9.863, -6.94], [-6.954, 9.831, -6.955], [-2.354, 3.24, -6.978], [-2.32, 8.201, -4.639], [-6.959, 8.201, -4.639], [-2.32, 1.64, -4.639], [-4.639, 6.561, -4.639], [-9.278, 6.561, -4.639], [0.0, 6.561, -4.639], [-4.639, 4.92, -2.32], [-4.639, 11.481, -2.32], [0.0, 4.92, -2.32], [-2.32, 9.841, -2.32], [-6.959, 9.841, -2.32], [-2.32, 3.28, -2.32], [-2.32, 8.201, 0.0], [-6.959, 8.201, 0.0], [-2.32, 1.64, 0.0], [-4.639, 6.561, 0.0], [-9.278, 6.561, 0.0], [0.0, 6.561, 0.0], [-4.639, 4.92, 2.32], [-4.639, 11.481, 2.32], [0.0, 4.92, 2.32], [-2.32, 9.841, 2.32], [-6.959, 9.841, 2.32], [-2.32, 3.28, 2.32], [-2.32, 8.201, 4.639], [-6.959, 8.201, 4.639], [-2.32, 1.64, 4.639], [-4.639, 6.561, 4.639], [-9.278, 6.561, 4.639], [0.0, 6.561, 4.639], [-4.647, 4.893, 6.943], [-4.676, 11.443, 6.954], [0.04, 4.941, 6.966], [-2.339, 9.839, 6.933], [-6.978, 9.789, 6.971], [-2.282, 3.316, 6.907], [0.113, 6.68, 9.169], [-4.691, 6.612, 9.163], [4.556, 6.516, 9.239], [-2.315, 8.14, 9.248], [-7.053, 8.136, 9.325], [-2.242, 1.779, 9.33], [-2.165, 3.707, 11.392], [-4.709, 4.897, 11.46], [-4.764, 11.269, 11.471], [-2.378, 9.802, 11.496], [0.228, 5.184, 11.583], [2.139, 3.04, 11.732], [0.625, 6.579, 14.075], [-4.816, 5.714, 14.096], [-5.629, 11.308, 14.125], [-7.794, 7.888, 14.288], [-2.5, 8.955, 14.385], [-1.838, 3.456, 14.426], [-6.728, 9.537, 16.038], [1.707, 8.324, 16.044], [-3.67, 7.286, 16.064], [-0.921, 7.805, 16.057], [-1.346, 10.606, 16.074], [-4.086, 10.07, 16.088], [-6.336, 6.748, 16.086], [-4.432, 12.773, 16.109], [-0.58, 5.117, 16.107], [-0.163, 2.363, 16.097], [-3.342, 4.588, 16.134], [2.129, 5.659, 16.141], [-5.217, 8.382, 18.136], [0.197, 9.483, 18.14], [-2.894, 11.673, 18.151], [0.983, 4.025, 18.155], [-2.135, 6.19, 18.155], [3.279, 7.27, 18.158], [-4.847, 5.664, 18.165], [0.547, 6.767, 18.178], [-5.58, 11.086, 18.18], [-7.931, 7.862, 18.209], [-1.714, 3.421, 18.206], [-2.503, 8.923, 18.222], [-4.054, 10.019, 20.265], [-0.969, 7.834, 20.27], [2.126, 5.646, 20.239], [-6.382, 6.745, 20.255], [-3.285, 4.55, 20.235], [-0.192, 2.364, 20.274], [-6.759, 9.475, 20.253], [-3.678, 7.284, 20.252], [-0.582, 5.098, 20.25], [-4.446, 12.75, 20.254], [-1.35, 10.571, 20.248], [1.734, 8.375, 20.252], [-5.217, 8.382, 22.334], [-2.125, 6.192, 22.329], [0.969, 4.011, 22.33], [-2.895, 11.664, 22.332], [0.197, 9.478, 22.331], [3.286, 7.287, 22.331], [-5.602, 11.116, 22.333], [-2.512, 8.93, 22.341], [0.581, 6.742, 22.332], [-7.926, 7.839, 22.339], [-4.827, 5.646, 22.327], [-1.74, 3.461, 22.336], [-4.059, 10.02, 24.419], [-0.964, 7.832, 24.408], [2.127, 5.643, 24.408], [-6.377, 6.736, 24.403], [-3.283, 4.552, 24.415], [-0.195, 2.364, 24.417], [-6.768, 9.471, 24.408], [-3.668, 7.284, 24.406], [-0.58, 5.096, 24.41], [-4.448, 12.749, 24.412], [-1.351, 10.566, 24.409], [1.741, 8.376, 24.41], [-5.21, 8.383, 26.478], [-2.124, 6.193, 26.496], [0.966, 4.002, 26.494], [-2.903, 11.658, 26.494], [0.203, 9.482, 26.486], [3.293, 7.282, 26.493], [-5.618, 11.109, 26.498], [-2.497, 8.924, 26.489], [0.581, 6.739, 26.476], [-7.919, 7.814, 26.481], [-4.828, 5.662, 26.482], [-1.736, 3.458, 26.501]]}, "structure_relaxed_in_r2scan": {"lattice_angstrom": [[4.639, 6.561, 0.0], [-9.278, 6.561, 0.0], [-1.696, 4.456, 47.136]], "species": ["Pt", "Pt", "Pt", "Pt", "Pt", "Pt", "Pt", "Pt", "Pt", "Pt", "Pt", "Pt", "Pt", "Pt", "Pt", "Pt", "Pt", "Pt", "In", "In", "In", "In", "In", "In", "Te", "Cd", "Cd", "Cd", "Te", "Te", "Cd", "Te", "Cd", "Cd", "Te", "Te", "Te", "Te", "Te", "Cd", "Cd", "Cd", "Te", "Te", "Te", "Cd", "Cd", "Cd", "Te", "Te", "Te", "Cd", "Cd", "Cd", "Te", "Te", "Te", "Cd", "Cd", "Cd", "Te", "Te", "Te", "Cd", "Cd", "Cd", "Te", "Te", "Te", "Cd", "Cd", "Cd", "Te", "Te", "Te", "Cd", "Cd", "Cd", "Te", "Te", "Te", "Cd", "Cd", "Cd", "Cd", "Cd", "Cd", "Te", "Te", "Te", "Cd", "Te", "Te", "Cd", "Te", "Cd", "Cd", "Cd", "Cd", "Te", "Te", "Te", "Pt", "Pt", "Pt", "Pt", "Pt", "Pt", "Pt", "Pt", "Pt", "Pt", "Pt", "Pt", "In", "In", "In", "In", "In", "In", "Pt", "Pt", "Pt", "Pt", "Pt", "Pt", "Pt", "Pt", "Pt", "Pt", "Pt", "Pt", "Pt", "Pt", "Pt", "Pt", "Pt", "Pt", "In", "In", "In", "In", "In", "In", "Pt", "Pt", "Pt", "Pt", "Pt", "Pt", "Pt", "Pt", "Pt", "Pt", "Pt", "Pt", "Pt", "Pt", "Pt", "Pt", "Pt", "Pt", "In", "In", "In", "In", "In", "In", "Pt", "Pt", "Pt", "Pt", "Pt", "Pt"], "cartesian_positions_angstrom": [[-2.353, 5.562, -18.599], [0.75, 3.382, -18.582], [-0.02, 8.85, -18.566], [-3.12, 11.021, -18.582], [-5.475, 7.778, -18.584], [3.039, 6.698, -18.572], [-5.846, 10.492, -18.561], [0.375, 6.126, -18.567], [-5.076, 4.972, -18.523], [-8.151, 7.23, -18.547], [-1.964, 2.865, -18.534], [-2.747, 8.312, -18.502], [-3.968, 6.656, -16.59], [-4.669, 12.148, -16.562], [-0.763, 4.494, -16.505], [-1.524, 9.936, -16.397], [-6.961, 8.929, -16.418], [1.507, 7.901, -16.435], [-1.176, 7.166, -16.47], [1.934, 5.087, -16.407], [-0.403, 1.778, -16.407], [-6.645, 6.091, -16.396], [-4.281, 9.456, -16.363], [-3.458, 4.014, -16.233], [-2.145, 8.709, -13.988], [-0.275, 5.236, -14.016], [-4.758, 12.795, -13.958], [-4.483, 6.904, -13.92], [-7.073, 8.213, -13.812], [1.846, 7.556, -13.789], [-2.537, 2.97, -11.779], [-4.46, 5.097, -11.679], [-6.949, 9.854, -11.519], [-2.186, 10.14, -11.526], [-4.653, 11.488, -11.461], [-0.19, 4.584, -11.328], [-2.272, 8.303, -9.316], [2.22, 8.126, -9.27], [-6.933, 8.155, -9.229], [-0.09, 6.512, -9.234], [-4.551, 6.614, -9.283], [-0.033, 0.054, -9.204], [-4.617, 4.95, -6.966], [-4.639, 11.474, -6.923], [-0.029, 4.875, -6.914], [-2.296, 9.863, -6.96], [-6.956, 9.84, -6.97], [-2.353, 3.245, -6.994], [-2.32, 8.201, -4.639], [-6.959, 8.201, -4.639], [-2.32, 1.64, -4.639], [-4.639, 6.561, -4.639], [-9.278, 6.561, -4.639], [0.0, 6.561, -4.639], [-4.639, 4.92, -2.32], [-4.639, 11.481, -2.32], [0.0, 4.92, -2.32], [-2.32, 9.841, -2.32], [-6.959, 9.841, -2.32], [-2.32, 3.28, -2.32], [-2.32, 8.201, 0.0], [-6.959, 8.201, 0.0], [-2.32, 1.64, 0.0], [-4.639, 6.561, 0.0], [-9.278, 6.561, 0.0], [0.0, 6.561, 0.0], [-4.639, 4.92, 2.32], [-4.639, 11.481, 2.32], [0.0, 4.92, 2.32], [-2.32, 9.841, 2.32], [-6.959, 9.841, 2.32], [-2.32, 3.28, 2.32], [-2.32, 8.201, 4.639], [-6.959, 8.201, 4.639], [-2.32, 1.64, 4.639], [-4.639, 6.561, 4.639], [-9.278, 6.561, 4.639], [0.0, 6.561, 4.639], [-4.648, 4.904, 6.936], [-4.673, 11.449, 6.944], [0.036, 4.947, 6.954], [-2.336, 9.836, 6.957], [-6.979, 9.791, 6.99], [-2.288, 3.312, 6.932], [0.114, 6.678, 9.18], [-4.7, 6.619, 9.18], [4.548, 6.512, 9.253], [-2.316, 8.146, 9.25], [-7.062, 8.146, 9.324], [-2.242, 1.793, 9.341], [-2.151, 3.715, 11.443], [-4.703, 4.916, 11.452], [-4.777, 11.265, 11.458], [-2.375, 9.817, 11.514], [0.238, 5.211, 11.576], [2.138, 3.043, 11.783], [0.606, 6.592, 14.083], [-4.825, 5.699, 14.102], [-5.606, 11.284, 14.131], [-7.799, 7.855, 14.259], [-2.502, 8.935, 14.344], [-1.849, 3.453, 14.396], [-6.719, 9.516, 16.024], [1.705, 8.319, 16.032], [-3.677, 7.282, 16.049], [-0.921, 7.794, 16.047], [-1.343, 10.588, 16.057], [-4.084, 10.061, 16.087], [-6.334, 6.728, 16.1], [-4.433, 12.761, 16.105], [-0.575, 5.109, 16.097], [-0.164, 2.357, 16.063], [-3.346, 4.589, 16.14], [2.131, 5.648, 16.14], [-5.213, 8.38, 18.151], [0.198, 9.474, 18.151], [-2.892, 11.662, 18.162], [0.985, 4.018, 18.153], [-2.136, 6.188, 18.163], [3.276, 7.269, 18.158], [-4.846, 5.657, 18.175], [0.545, 6.76, 18.179], [-5.578, 11.086, 18.18], [-7.935, 7.864, 18.176], [-1.707, 3.413, 18.178], [-2.5, 8.915, 18.184], [-4.044, 10.014, 20.27], [-0.972, 7.838, 20.276], [2.128, 5.645, 20.25], [-6.384, 6.747, 20.252], [-3.277, 4.546, 20.234], [-0.19, 2.363, 20.274], [-6.757, 9.478, 20.245], [-3.674, 7.283, 20.252], [-0.58, 5.098, 20.24], [-4.444, 12.75, 20.242], [-1.345, 10.571, 20.244], [1.736, 8.374, 20.245], [-5.218, 8.375, 22.335], [-2.125, 6.188, 22.332], [0.968, 4.01, 22.331], [-2.893, 11.664, 22.331], [0.195, 9.475, 22.335], [3.285, 7.28, 22.333], [-5.596, 11.106, 22.338], [-2.512, 8.93, 22.351], [0.576, 6.739, 22.332], [-7.929, 7.838, 22.34], [-4.824, 5.64, 22.325], [-1.741, 3.454, 22.335], [-4.06, 10.023, 24.42], [-0.961, 7.832, 24.413], [2.129, 5.641, 24.399], [-6.374, 6.735, 24.404], [-3.282, 4.556, 24.417], [-0.195, 2.367, 24.419], [-6.768, 9.468, 24.421], [-3.668, 7.29, 24.419], [-0.58, 5.095, 24.422], [-4.444, 12.75, 24.422], [-1.35, 10.571, 24.425], [1.742, 8.379, 24.421], [-5.215, 8.387, 26.508], [-2.124, 6.196, 26.511], [0.969, 3.999, 26.521], [-2.907, 11.664, 26.52], [0.203, 9.477, 26.5], [3.294, 7.284, 26.509], [-5.622, 11.109, 26.493], [-2.502, 8.927, 26.478], [0.59, 6.731, 26.466], [-7.918, 7.822, 26.48], [-4.833, 5.663, 26.479], [-1.738, 3.46, 26.499]]}}], "notes_on_the_results": {"notes": ["at electron barriers under 0.12 eV the Fermi level is inside r²SCAN's own conduction band, whose electrons may hold the barrier up", "the search could add or remove atoms at the chemical potentials given, as if from a reservoir, and the interface energy includes what that gained; had the two crystals been their only source, with pure elements left over, the same cells would give 0.89 J/m², or less if those elements reacted in turn", "the calculated gap is 0.2 to 0.4 eV narrower than the measured one"]}, "run_times": ["structure search with the learned potential PET-MAD, 3 runs (100 to 174 atoms): 700 to 1,564 s each on 16 vCPUs (AMD EPYC).", "r²SCAN relaxation in our DFT code (137 atoms): 209 s on 16 vCPUs (AMD EPYC).", "r²SCAN single point in our DFT code (137 atoms): 2,063 s on 16 vCPUs (Intel Xeon).", "r²SCAN relaxation in our DFT code (174 atoms): 202 s on 60 vCPUs (Intel Xeon).", "r²SCAN single point in our DFT code (174 atoms): 189 s on 60 vCPUs (Intel Xeon)."]}